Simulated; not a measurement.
{"formula": "BaPd2Bi", "space_group": "Pmmn", "property": "optical response and colour of a metal", "method": {"name": "r²SCAN+rVV10", "program": "dft", "known_error": "In our tests on 21 metals, its reflectance near 633 nm missed the measured one by 4 percentage points in the median, but by 19 to 28 in copper, TiN and AuAl₂, and in an earlier test by 38 in VN."}, "notes": ["The spectrum is that of independent particles, without local fields or spin–orbit coupling. The free electrons' damping isn't calculated, but taken as 0.1 eV. The transitions between bands are smeared by 0.1 eV, and their lifetimes, which would smooth peaks and dips, are left out.", "A reflectance is a flat surface's at normal incidence, and the colour is that of its mirror reflection in daylight. They and ε are means over polarisations. The film is free-standing and has that mean ε, and the sunlight is AM1.5G. The sphere is far smaller than the wavelength, and a value for a range is a mean over photon energy. The dip is the lowest clear local minimum from 390 to 750 nm, and its place is only rough.", "The lowest plasmon is taken as the first energy at which ε₁ rises through zero with an ε₂ under 2, or under 5 if that zero is sharp. The strongest peak of energy loss can lie far higher. Over 8 eV ε₁ often grazes zero, so the plasmon can be many eV wide, and another zero could have counted. Its energy hasn't been tested against measurement."], "structure": {"origin_choice": 2, "cell": {"a": 4.846, "b": 7.288, "c": 5.949}, "sites": [["Ba", "2a", 0.25, 0.25, 0.1419], ["Pd", "4e", 0.25, 0.0561, 0.605], ["Bi", "2b", 0.25, 0.75, 0.3257]], "relaxed_in": "r²SCAN+rVV10", "starting_structure": "a calculated one from the Alexandria database"}, "values": {"unscreened_plasma_energy_of_free_electrons_eV": 3.51, "least_unscreened_plasma_energy_over_polarisations_eV": 1.71, "polarisation_of_plasmon_and_onset": "along a", "lowest_plasmon_eV": 10.4, "interband_onset_eV": null, "reflectance_percent": {"450 nm": 34, "550 nm": 45, "633 nm": 43, "650 nm": 43}, "permittivity_at_633_nm": {"ε1": 4.1, "ε2": 12}, "dip_in_reflectance": {"wavelength_nm": 410, "reflectance_percent": 31}, "interband_ε2": {"0.5 eV": 18, "0.75 eV": 12, "1 eV": 12, "1.25 eV": 12, "1.5 eV": 11, "2 eV": 12, "3 eV": 7.2, "5 eV": 7.0}, "colour_CIELAB": {"L*": 72, "a*": -5, "b*": 10, "C*": 11}, "sunlight_absorbed_by_an_opaque_piece_percent": 54, "daylight_through_a_10_nm_film_percent": 36, "width_of_hyperbolic_range_eV": 0.19, "absorption_of_a_small_sphere_in_water_um2_per_um3": {"400 to 700 nm": 21, "700 to 1350 nm": 7.7}, "mean_interband_ε2_from_800_to_2500_nm": 13}, "ground_state": {"method": "r²SCAN+rVV10", "program": "dft", "energy_above_hull_meV_per_atom": 19, "magnetic_order": "none"}, "notes_on_the_results": {"notes": ["The free electrons' plasma energy is 3.51 eV (4.7 along a, 3.4 along b and 1.7 along c). The plasmon is given for light polarised along a, where the crystal conducts best. That polarisation's ε₁ first rises through zero at 1.93 eV, but with an ε₂ of 7.8 that is too damped to count as a plasmon. The lowest zero that is sharp, or has little loss, is the plasmon at 10.40 eV.", "Up to 8 eV, the mean ε₂ of the transitions between bands has a local peak of 9.3 at 3.5 eV. For light polarised along a, the ε₂ of the transitions between bands is already over 1 at 0.3 eV, the lowest energy that is looked at, so no onset is given. A clear window, in which it stays under 1 just above the plasmon, is looked for only where the plasmon lies under 5 eV.", "At 633 nm, by axis, ε is 0.37 + 8.0i along a, 0.55 + 16i along b and 12 + 12i along c. Depending on the polarisation, it reflects 37% along a, 50% along b and 41% along c, a contrast of 12 points by the unrounded values.", "Between 0.5 and 5 eV, a small sphere of it in water absorbs with its most prominent peak at 2.68 eV, where its cross-section for each volume is 28 μm² per μm³ and ε is 0.30 + 5.9i for the polarisation that absorbs most. By 5 eV that cross-section has risen further, to 61. The sphere's plasmon needs ε₁ near −3.5 and a small ε₂.", "From 0.67 eV to 0.86 eV the crystal is hyperbolic: ε₁ is negative for one polarisation and positive for another, and in both larger in size than ε₂. The loss matters least at 0.76 eV, where ε is −27 + 18i along a, −15 + 19i along b and 9.8 + 6.6i along c. Its lower end is set by the positive ε₁, and just beyond it ε is 7.2 + 7.6i along c. Its upper end is set by the negative ε₁, and just beyond it ε is −17 + 17i along a."]}, "run_times": {"this_property": ["r²SCAN+rVV10 single point with independent-particle optics (8 atoms, 300 k-points, 88 empty bands): 89 min on 4 vCPUs (AMD EPYC)."]}}